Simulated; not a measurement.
{"material": "amorphous Ti₅₄Bi₃₀Ga₁₆ oxide", "family": "optical oxide films and glasses", "design": {"base": "Ti", "second": "Ga", "second_percent": 16, "third": "Bi", "third_percent": 30, "fourth": null, "fourth_percent": 0}, "nominal_atomic_percent": {"Bi": 10.83, "Ga": 5.78, "O": 63.9, "Ti": 19.49}, "method": "One cell of this glass, which learned potentials quenched from the melt and DFT then relaxed. One cell's values scatter about the glass's. Springs kept the hot anions from pairing. So fast a quench leaves more disorder than a real glass has, and the composition may really crystallise or unmix. VASP then calculated the cells in r²SCAN+rVV10 at one k-point, without spin. A cell counts as relaxed if no force is over 0.15 eV/Å. A learned potential proposes how the ions follow a strain or a field, and directions in which it slides are pinned. That can leave one cell's modulus a fifth too high. The moduli are Voigt's averages, an upper bound. Neighbours are counted within 1.32 times the cation's usual distance to its three nearest anions, and their means are over the cations. The mean bond length averages each kind of bond's median. The formation energy is from the elements' crystals and molecules, whose runs had their own cutoff and k-meshes, with no correction. The electrons' responses are plain r²SCAN's. ε∞ and the Born charges are from our DFT code, by perturbation theory on a 3×3×3 mesh, and the ions' part of κ from its r²SCAN+rVV10 forces at one k-point. For the charges and the ions' part, our DFT code first relaxed each cell's atoms and volume again, in r²SCAN+rVV10. ε∞, the other values and any relaxed structure shown are of the cells as VASP had relaxed them. The spectrum is VASP's, of independent electrons on a 2×2×2 mesh, with the empty bands raised by HSE06's shift. Tauc's line is fitted where α is 30,000 to 200,000 per cm, and no gap is given where it ends well below the cells' lowest transitions. The index is at 633 nm, from our DFT code's ε∞, with that spectrum's dispersion.", "check_against_measurements": {"summary": "Against measurements on dense films and bulk glasses of oxides and oxynitrides, this method's mean error, and its root-mean-square error in a change, were: density 1% low and 5% (45 cases); Young's modulus 18% low and 21% (29 cases); index 1% high and 3% (34 cases); dielectric constant κ 3% low and 37% (76 cases); Tauc gap 13% low and 23% (31 cases, and 1 with no value). Over amorphous materials of all sorts, they were 1% high and 2% for 50 bond lengths, and 1% high and 13% for 53 coordination numbers. No formation energy or thermal conductivity was compared. Those cases had ε∞, the Born charges and the forces from VASP, so the index and κ with our DFT code's haven't been compared with measurements.", "properties": {"density": {"bar": "met", "least_change_taken_as_resolved": "12%"}, "Young's modulus": {"bar": "missed, with an error in a change of 21% (23% among films), against a bar of 11% and 64% for predicting no change", "least_change_taken_as_resolved": "26%"}, "refractive index": {"bar": "missed, with an error in a change of 4.1% among films, against a bar of 3.5% and 19% for predicting no change", "least_change_taken_as_resolved": "7%"}, "dielectric constant κ": {"bar": "missed, with an error in a change of 37% (45% among films), against a bar of 15% and 90% for predicting no change", "least_change_taken_as_resolved": "57%"}, "Tauc gap": {"bar": "missed, with an error in a change of 23%, against a bar of 9% and 39% for predicting no change", "least_change_taken_as_resolved": "26%"}, "mean bond length": {"bar": "missed, with an error in a change of 2.7% among films, against a bar of 2% and 22% for predicting no change", "least_change_taken_as_resolved": "4%"}, "mean coordination number": {"bar": "missed, with an error in a change of 13% (15% among films), against a bar of 10% and 69% for predicting no change", "least_change_taken_as_resolved": "17%"}}}, "atoms_in_the_cell": {"Bi": 11, "Ga": 5, "O": 62, "Ti": 19}, "density_g_per_cm3": 5.697, "youngs_modulus_gpa": 77.596, "mean_coordination": 5.229, "mean_bond_length_angstrom": 2.041, "formation_energy_ev_per_atom": -2.569, "static_dielectric_constant": 26.962, "refractive_index": 2.287, "tauc_gap_ev": 3.974, "bulk_modulus_gpa": 61.62, "shear_modulus_gpa": 30.073, "electronic_dielectric_constant": 4.943, "hse06_gap_between_levels_at_gamma_ev": 3.969, "failures": [], "structure_from_the_learned_potential": {"cubic_cell_side_angstrom": 11.003, "positions_angstrom": {"Bi": [[0.076, 3.604, 10.117], [6.665, 10.486, 2.458], [6.243, 8.767, 8.308], [1.681, 10.847, 5.19], [3.907, 7.604, 5.273], [7.304, 5.723, 3.992], [9.905, 0.573, 7.368], [2.158, 5.812, 1.228], [3.833, 6.34, 9.158], [4.139, 2.878, 6.898], [9.029, 7.827, 1.616]], "Ga": [[8.445, 2.203, 1.657], [8.328, 10.791, 10.865], [5.952, 5.81, 7.004], [0.85, 1.232, 1.815], [8.208, 3.758, 6.756]], "O": [[4.668, 7.262, 7.321], [0.984, 10.796, 7.394], [6.721, 7.156, 2.429], [6.97, 3.493, 5.397], [3.573, 0.656, 5.693], [10.074, 0.135, 5.213], [4.131, 0.307, 10.644], [3.479, 1.959, 8.744], [9.673, 6.284, 8.142], [8.567, 2.468, 8.0], [1.761, 9.764, 9.717], [2.541, 9.024, 6.361], [4.449, 4.811, 7.747], [6.801, 4.085, 0.045], [8.405, 8.176, 9.056], [7.609, 9.167, 0.752], [8.023, 6.572, 0.226], [4.353, 2.747, 4.181], [1.545, 7.054, 3.03], [2.841, 9.559, 3.623], [0.684, 4.538, 8.006], [6.171, 6.92, 9.608], [4.09, 8.813, 9.22], [5.307, 9.159, 5.32], [6.314, 0.798, 4.581], [5.556, 5.972, 5.195], [8.46, 0.325, 1.703], [8.485, 1.968, 10.75], [0.871, 6.124, 5.827], [8.646, 3.787, 2.703], [10.416, 2.338, 1.827], [0.545, 3.719, 4.088], [10.956, 8.353, 7.512], [1.894, 7.108, 8.464], [8.077, 9.457, 3.649], [0.205, 4.795, 1.043], [9.667, 4.433, 5.943], [10.019, 10.601, 10.197], [6.584, 2.043, 2.222], [4.978, 8.679, 0.703], [7.328, 7.164, 6.957], [0.546, 10.416, 1.73], [0.064, 8.883, 3.942], [10.1, 5.936, 3.282], [1.536, 1.59, 0.137], [2.31, 8.719, 0.918], [6.01, 4.409, 2.976], [2.26, 4.107, 10.33], [4.275, 2.87, 0.691], [5.508, 0.15, 7.511], [4.845, 5.834, 0.798], [8.542, 9.628, 6.618], [7.244, 4.825, 8.042], [9.068, 4.583, 9.883], [10.71, 8.091, 0.259], [6.061, 2.422, 9.16], [9.536, 7.583, 5.365], [2.769, 4.418, 2.623], [6.813, 10.813, 9.802], [1.94, 1.545, 3.258], [2.391, 3.522, 5.785], [0.116, 2.182, 6.626]], "Ti": [[6.094, 7.248, 0.692], [5.509, 4.095, 1.204], [0.389, 9.692, 10.954], [0.46, 6.33, 7.636], [9.358, 9.513, 4.863], [1.562, 9.139, 7.917], [10.42, 4.125, 2.68], [0.037, 6.969, 4.39], [1.594, 8.917, 2.607], [8.135, 6.239, 9.391], [5.197, 10.902, 5.722], [5.385, 0.813, 9.245], [2.539, 3.169, 3.891], [6.116, 2.647, 3.943], [7.746, 3.171, 9.618], [3.03, 2.393, 10.493], [3.595, 9.551, 10.754], [8.996, 7.937, 7.276], [0.373, 3.808, 6.108]]}}, "structure_relaxed_by_dft": {"cubic_cell_side_angstrom": 10.986, "positions_angstrom": {"Bi": [[0.11, 3.657, 10.036], [6.622, 10.219, 2.512], [6.142, 8.66, 8.383], [1.731, 10.824, 5.224], [3.907, 7.572, 5.273], [7.253, 5.765, 3.935], [10.01, 0.545, 7.463], [2.196, 5.872, 1.279], [3.749, 6.053, 9.192], [4.189, 2.782, 6.825], [8.949, 7.686, 1.594]], "Ga": [[8.384, 2.26, 1.673], [8.219, 10.86, 10.933], [5.957, 5.807, 7.061], [0.845, 1.279, 1.799], [8.244, 3.682, 6.687]], "O": [[4.61, 7.23, 7.347], [1.184, 10.795, 7.465], [6.556, 7.212, 2.353], [7.011, 3.476, 5.312], [3.676, 0.611, 5.697], [10.136, 0.08, 5.317], [4.04, 0.337, 10.649], [3.471, 1.864, 8.666], [9.663, 6.309, 8.129], [8.562, 2.372, 7.948], [1.641, 9.814, 9.866], [2.471, 8.951, 6.276], [4.468, 4.723, 7.732], [6.711, 4.069, 10.904], [8.366, 8.202, 9.173], [7.648, 9.181, 0.786], [7.892, 6.507, 0.161], [4.363, 2.751, 4.217], [1.584, 7.051, 3.062], [2.847, 9.565, 3.618], [0.69, 4.628, 7.994], [6.081, 6.701, 9.496], [3.734, 9.234, 8.826], [5.358, 9.128, 5.269], [6.331, 0.8, 4.414], [5.6, 5.981, 5.252], [8.278, 0.394, 1.813], [8.448, 1.978, 10.756], [0.974, 6.172, 5.838], [8.597, 3.881, 2.667], [10.344, 2.323, 1.935], [0.578, 3.739, 4.103], [10.979, 8.448, 7.718], [1.913, 7.115, 8.519], [8.1, 9.296, 3.69], [0.26, 4.74, 1.06], [9.703, 4.42, 5.919], [9.886, 10.621, 10.202], [6.462, 2.277, 2.064], [4.998, 8.545, 0.138], [7.354, 7.137, 7.203], [0.586, 10.43, 1.706], [0.045, 8.858, 3.905], [10.103, 5.947, 3.318], [1.437, 1.709, 0.084], [2.474, 8.639, 0.982], [5.895, 4.487, 2.983], [2.351, 4.126, 10.141], [4.187, 2.851, 0.67], [5.663, 0.158, 7.433], [4.762, 5.725, 0.769], [8.499, 9.644, 6.658], [7.265, 4.721, 7.977], [9.025, 4.557, 9.816], [10.724, 8.039, 0.386], [6.024, 2.384, 9.066], [9.634, 7.611, 5.525], [2.821, 4.454, 2.664], [6.698, 10.85, 9.891], [1.986, 1.586, 3.201], [2.42, 3.502, 5.798], [0.185, 2.21, 6.743]], "Ti": [[6.012, 7.072, 0.57], [5.536, 3.919, 1.207], [0.228, 9.702, 10.973], [0.477, 6.445, 7.61], [9.378, 9.455, 4.92], [1.832, 9.174, 8.017], [10.412, 4.134, 2.698], [0.065, 6.985, 4.419], [1.627, 8.911, 2.574], [8.093, 6.164, 9.243], [5.316, 10.87, 5.669], [5.325, 0.776, 9.175], [2.539, 3.192, 3.886], [6.104, 2.69, 3.881], [7.696, 3.133, 9.553], [3.011, 2.353, 10.406], [3.502, 9.58, 10.606], [9.087, 8.096, 7.488], [0.429, 3.823, 6.153]]}}, "run_times": ["r²SCAN response to a field in our DFT code, 8 runs (97 atoms): 28 to 34 s each on one H100.", "r²SCAN+rVV10 relaxation in our DFT code, 4 runs (97 atoms): 46 to 66 s each on 8 vCPUs (AMD EPYC).", "r²SCAN+rVV10 force constants in our DFT code, along moves proposed by the learned potential PET-MAD-S 1.6, 4 runs (97 atoms): 155 to 1,450 s each on 8 vCPUs (AMD EPYC, Intel Xeon)."]}